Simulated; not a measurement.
{"formula": "RbLiBr2", "space_group": "Cmcm", "property": "lattice thermal conductivity", "of": {"temperature_K": 600}, "method": {"name": "the phonons' Boltzmann equation by relaxation times, with three-phonon and isotope scattering, and wave-like tunnelling between branches, on forces from r²SCAN+rVV10", "program": "The DFT code and phono3py 4.13, with our own scripts for the force constants", "known_error": "In our tests near 300 K, some in PBEsol, crystals that were too anharmonic for this method or had imaginary modes came out at 0.3 to 4 times the measured value."}, "notes": ["An element's sites are numbered in the order in which the structure lists them.", "The remaining notes are on the crystal's structure and ground state.", "The gap of a halide in r²SCAN+rVV10 is typically 25 to 35% too narrow, by our tests."], "caution": "Some of these results are doubtful; see the notes after them.", "values": {"conductivity_W_per_m_K": null}, "structure": {"cell": {"a": 4.334, "b": 15.041, "c": 7.524}, "sites": [["Rb", "4c", 0, 0.3733, 0.25], ["Li", "4c", 0, 0.1083, 0.25], ["Br", "4a", 0, 0, 0], ["Br", "4c", 0, 0.6962, 0.25]], "relaxed_in": "r²SCAN+rVV10", "starting_structure": "a measured one from the Crystallography Open Database"}, "ground_state": {"method": "r²SCAN+rVV10", "program": "dft", "energy_above_hull_meV_per_atom": 1, "magnetic_order": "none"}, "notes_on_the_results": {"notes": ["The conductivity isn't settled, since the fitted force constants give imaginary phonons, among them one of 8i cm⁻¹ at Γ, moving the atoms mostly along c, with 72% of its kinetic energy on Br (52% on Br2 and 21% on Br1) and 27% on Rb, which may be the fit's error or a real instability.", "With the imaginary modes simply left out, phono3py gives 0.40 W/(m K) at 600 K, as a mean over directions, with principal values from 0.31 to 0.51. That is by relaxation times and tunnelling, and without four-phonon scattering. It may be far off, and counts as no value. In our test in DFT, five real crystals with modes of up to 110i cm⁻¹ came out at 0.3 to 1.9 times their measured conductivities.", "Its harmonic spectrum, by frozen waves, leaves it unsettled whether any mode is imaginary. The lowest came out at 7i cm⁻¹ at Γ."]}, "run_times": {"this_property": ["Drawing of randomly displaced supercells: 1 s on 4 vCPUs (Intel Xeon).", "r²SCAN+rVV10 single point, 70 runs: from 9 s (24 atoms, 2×2×2 k-mesh) to 18 s (40 atoms, 3 k-points) on 4 vCPUs (AMD EPYC), summing to 16 min.", "r²SCAN+rVV10 single point, 74 runs: from 4 s (40 atoms, 4 k-points) to 11 s (40 atoms, 2×2×2 k-mesh) on 16 vCPUs, summing to 9.1 min.", "r²SCAN DFPT permittivity and Born charges with their ground state (8 atoms, 48 k-points, further k-points of its own for the field's response): 10 s on 16 vCPUs (AMD EPYC).", "phono3py, harmonic phonons, after a fit of force constants to given forces (8 atoms, 1,350 q-points): 40 s on 16 vCPUs (AMD EPYC).", "phono3py, phonon Boltzmann transport by relaxation times with three-phonon scattering, after a fit of force constants to given forces (8 atoms, 1,350 q-points): 2.8 min on 16 vCPUs (AMD EPYC).", "Together these used 4.4 vCPU-hours."]}}